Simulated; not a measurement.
{"formula": "Tl2(C2H2O4)(C2O4)", "space_group": "P2_1/c", "property": "refractive index and optical absorption", "method": {"name": "r²SCAN+rVV10 by independent particles, moved to HSE06's gap, without excitons, local fields, phonons or spin–orbit coupling", "program": "dft", "known_error": "In our tests on 54 crystals with direct gaps over 1.2 eV, it missed the refractive index measured below the gap by 3% on average, while Abbe numbers were about a quarter too high, and absorption near the edge was often only half the measured."}, "notes": ["Local fields, which are strong in a molecule or a molecular ion, would lower the index most along its bonds, and can halve the birefringence, though they hardly changed a carbonate's. If p, d or f levels of Tl form a band edge, spin–orbit coupling mixes them, which can brighten a weak or forbidden transition, though not one that parity forbids.", "Coordinates of k are in the reciprocal axes of the conventional cell.", "The remaining notes are on the crystal's structure and ground state.", "The gap in r²SCAN+rVV10 is typically 20 to 30% too narrow, by our tests."], "values": {"refractive_index_at_long_wavelengths": 1.83, "electronic_permittivity": 3.37, "refractive_index_at_589_nm": 1.87, "refractive_index_at_589_nm_by_polarisation": {"along b": 1.82, "at 4° from c": 1.83, "nearly perpendicular to the bc plane": 1.97}, "birefringence_at_long_wavelengths": 0.139, "birefringence_at_589_nm": 0.151, "abbe_number": 29, "onset_of_direct_absorption_at_1_per_μm_eV": 4.3, "onset_above_band_gap_eV": 0.19, "onset_of_direct_absorption_at_10_per_μm_eV": 4.35, "direct_absorption_at_589_nm_per_μm": 0, "efficiency_of_an_ideal_solar_cell_0.5_μm_thick_by_direct_absorption_percent": 0.0}, "structure": {"cell": {"a": 10.292, "b": 6.253, "c": 6.119, "beta": 94.35}, "sites": [["Tl", "4e", 0.1979, 0.0443, 0.4504], ["H", "4e", 0.2989, 0.571, 0.4359], ["C", "4e", 0.0567, 0.5493, 0.4406], ["C", "4e", 0.4907, 0.5881, 0.4114], ["O", "4e", 0.0306, 0.6816, 0.2915], ["O", "4e", 0.1697, 0.0157, 0.0063], ["O", "4e", 0.371, 0.65, 0.3614], ["O", "4e", 0.4173, 0.164, 0.1749]], "relaxed_in": "r²SCAN+rVV10", "starting_structure": "a calculated one from the Materials Project"}, "ground_state": {"method": "r²SCAN+rVV10", "program": "dft", "energy_above_hull_meV_per_atom": 81, "magnetic_order": "none"}, "notes_on_the_results": {"notes": ["Every transition is moved up by 1.01 eV, which makes the least direct gap 4.30 eV, as in HSE06. The band gap in HSE06 is 4.11 eV, and without phonons nothing is absorbed between the two.", "The transition across r²SCAN+rVV10's least direct gap, at a point near k = (0, 0.07, 0.4), is weak: its Kane energy 2|p|²/m is 0.19 eV, as a mean over polarisations. Several states lie at each end, and the Kane energy is summed over those at one end. The first transition at that point whose mean Kane energy is 1 eV or more lies 2.06 eV higher. But absorption is strong just above that gap, so the transition across the least direct gap doesn't describe the edge.", "The polarisations' onsets lie close together: their spread, from where one reaches 1 per μm to where all do, is 0.07 eV.", "Up to 11 eV, the mean ε₂, smoothed, has 5 peaks, of which the lowest in energy and the most prominent are 0.89 at 4.4 eV, 4.3 at 6.8 eV, 3.6 at 7.7 eV and 3.9 at 9.3 eV.", "The onsets share the error of HSE06's gap. In our tests on crystals other than halides to which it gave 4 to 6 eV, HSE06 missed 14 measured band gaps by 0.4 eV on average, nearly always too narrow, and 28 edges of absorption by as much, either way."]}, "run_times": {"this_property": ["HSE06 single point with band energies (32 atoms, 18 k-points, bands at 8 k-points): 47 s on 16 vCPUs (AMD EPYC).", "r²SCAN+rVV10 single point with independent-particle optics, 2 runs (32 atoms, 48 k-points): 30 s (1 k-point for the optics, 48 empty bands) and 8.1 min (88 empty bands) on 16 vCPUs (AMD EPYC).", "Together these used 2.5 vCPU-hours."]}}